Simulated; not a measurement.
{"formula": "PuAl2", "space_group": "Fd-3m", "property": "orbital make-up of the electronic states", "method": {"name": "r²SCAN, with Löwdin's projections of the states", "program": "our DFT code", "known_error": "In our tests on 61 crystals, our DFT code and VASP agreed within 0.05 eV on a centre and 1 point on a share nine times in ten, but another choice of orbitals often changes a share by 10 to 60% of itself, and typically moves a centre by 0.1 eV, or by 0.3 for an early metal's d and 0.7 for a metal's p."}, "notes": ["Our DFT code projects the states on free atoms' orbitals, made orthogonal by Löwdin's method, and our own script averages over energy, so counts and shares are approximate.", "A shell's centre is the mean energy of the middle 80% of its filled states, over all its element's atoms, and its marks are the means around their 10% and 90% points. Its count includes its share of the bonds, so a formally empty shell has one too.", "Energies are from the Fermi level, and states are counted down to −12 eV, or −17 for Pu 6d and Al 3p. A shell may have gaps between its marks, so its centre is a mean and needn't be a level. Weight in a distant band can pull a mark far out, and the centre too.", "In reality the 5f states of Pu are much changed by spin–orbit coupling and by correlation, which are left out, so their figures are only a rough guide.", "Densities of states are of both spins, and are converged to about 5%, except beside narrow peaks and in dips. Those at the Fermi level are averaged over about 0.1 eV, so beside a steep edge they take in its tail.", "The rest of the states lies in shells that aren't named, such as most elements' outer s, or in no orbital, as between the atoms. Most metals' empty p shells aren't projected on, so their neighbours' counts and shares take in part of that weight.", "The d shell of Pu is wide enough to take in part of the neighbours' states, so its weight in the filled states and at the Fermi level can be too high.", "The remaining notes are on the crystal's structure and ground state.", "A partly filled 5f shell has several states in r²SCAN, and a calculation can end in one that is up to 0.1 eV per atom above the lowest, with another gap and another ranking of the magnetic orders. In our tests, r²SCAN's volumes for metals with moments on plutonium ran from 6% too small to 10% too large.", "The ground state's moments on plutonium are the spins alone, without the orbital moments that spin–orbit coupling brings. The real moments on plutonium, and their order, may be quite different, and in many such metals they vanish.", "DFT can miss strong correlation in the 5f bands of plutonium, so the real states at the Fermi level may be quite different.", "r²SCAN can give a metal moments that are too large, or that the real one lacks, and can choose the wrong order."], "caution": "The crystal's structure or ground state is in some doubt; see the notes after the results.", "structure": {"origin_choice": 2, "cell": {"a": 7.832}, "sites": [["Pu", "8a", 0.125, 0.125, 0.125], ["Al", "16d", 0.5, 0.5, 0.5]], "relaxed_in": "r²SCAN", "starting_structure": "a calculated one from the Materials Project"}, "values": {"filled_shells": {"Pu 6d": {"electrons_per_atom": 2.5, "centre_eV": -2.47, "lower_mark_eV": -6.4, "upper_mark_eV": -0.3}, "Pu 5f": {"electrons_per_atom": 5.4, "centre_eV": -0.88, "lower_mark_eV": -1.6, "upper_mark_eV": -0.3}, "Al 3p": {"electrons_per_atom": 1.9, "centre_eV": -3.01, "lower_mark_eV": -7.1, "upper_mark_eV": -0.7}}, "states_at_the_fermi_level_per_eV_per_atom": 0.64, "mean_states_per_eV_per_atom_in_ranges_from_the_fermi_level": {"−1.5 to 0 eV": 1.53, "−0.3 to 0 eV": 1.52, "0 to 0.3 eV": 0.77, "0 to 1.5 eV": 0.76}, "shares_at_the_fermi_level_percent": {"Pu 6d": 39, "Pu 5f": 31, "Al 3p": 21, "the rest": 9}, "states_at_the_fermi_level_per_eV_per_atom_of_its_element": {"Pu 6d": 0.75, "Pu 5f": 0.6, "Al 3p": 0.2}}, "ground_state": {"method": "r²SCAN", "program": "our DFT code", "energy_above_hull_meV_per_atom": 0, "magnetic_order": "ferromagnetic"}, "notes_on_the_results": {"notes": ["Within 1.5 eV of the Fermi level the density of states, per eV and atom and averaged over about 0.1 eV, is highest (2.43) at −0.90 eV. It stays above half of that from −1.08 to −0.73 eV. Within 1.5 eV of the Fermi level it is lowest (0.39) at +1.10 eV.", "The remaining notes are on the crystal's structure and ground state.", "Spin–orbit coupling takes the ground state's density of states at the Fermi level from 0.64 to 1.01 per eV per atom. So large a change may come from a sharp peak, and is then unreliable."]}, "run_times": {"this_property": ["Our DFT code, r²SCAN single point with density of states, 2 runs (6 atoms, 15×15×15 k-mesh for the density of states, spin-polarised): 15 s (8×8×8 k-mesh) and 15 s (12×12×12 k-mesh) on 16 vCPUs (AMD EPYC)."]}}